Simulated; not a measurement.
{"material": "amorphous SiO₂/largely crystalline HfO₂ with an oxide layer of 75% Ti and 25% W", "family": "dipole layers between amorphous silica and largely crystalline hafnia", "design": {"dopant": "W", "codopant": "Ti", "share": 75}, "added_cations_1e14_per_cm2": {"Ti": 5.44, "W": 1.81}, "method": "Learned potentials made this structure. NEP89 quenched the two films, and PET-MAD relaxed them, and then, with every mass set to 25 u, melted the middle of the stack at 5000 K, held it at 3200 K for 4.5 ps, cooled it to 1400 K in 9 ps and then to 100 K, and relaxed it. r²SCAN at 500 eV (PAW, Γ point, dipole correction) then relaxed it for up to 12 steps, towards 0.12 eV/Å. Atoms tagged 0 stayed where the potentials put them, and those tagged 2 moved as one body. The undoped stacks' and crystalline oxides' values were calculated beforehand in the DFT code, with the same PAW files. A threshold shift is the vacuum step of a blank, which is the same stack with a layer of HfO₂, less this stack's.", "check_against_measurements": "This method missed its check: for six elements, differences between mean shifts were 0.32 V off, where 0.25 was allowed and predicting no change gives 0.44. That supports a large change's direction, and not its size. The other quantities are unchecked. Measured with Ti alone, in other stacks: about +0.25 V for 1 nm of its oxide (Maeng et al., Applied Physics Letters 96, 082905, 2010). No measured shift was compared for W.", "limits": "There is no silicon channel, gate metal or fixed charge, and the layer was put at the interface by hand. The potentials have no explicit long-range electrostatics. PET-MAD's energies favour large dipoles more than r²SCAN's do, so it probably exaggerates differences between layers. The slab's free faces can set its gap. The melt's height is fixed by an assumed volume for each oxide, which the added thickness mostly repeats.", "note": "This is one small glass. Its step scatters from glass to glass by 0.6 to 1.2 V, depending on the layer, so only the mean of many is a prediction. A state's shares are as the DFT code divides it among the atoms, and another division would give other shares.", "zero_of_the_shifts": "The blank only adds HfO₂ to HfO₂, which should shift nothing, yet its vacuum step lies 0.26 ± 0.05 V from that of the stack with no layer, for an unknown cause. So the zero of these shifts is unsure by about that much, and those from the blank were mostly more negative than the measured ones. This layer's mean shift is negative from the blank and positive from the stack with no layer, so the calculation doesn't show which way it moves a threshold.", "threshold_shift_of_all_cells_V": {"mean": -0.244, "standard_error": 0.078, "cells": 125, "mean_from_the_stack_with_no_layer": 0.011}, "r2SCAN": {"vacuum_step_hafnia_less_silica_eV": -2.398, "slab_gap_eV": 1.63, "highest_filled_state_shares": {"O": 0.93, "Si": 0.06, "Hf": 0.0, "Ti": 0.0, "W": 0.0}, "lowest_empty_state_shares": {"O": 0.31, "Si": 0.0, "Hf": 0.02, "Ti": 0.28, "W": 0.38}, "threshold_shift_V": 1.625, "largest_force_left_eV_per_angstrom": 0.106, "dopants": {"Ti": {"effective_coordination_number": 4.33, "oxygen_bond_angstrom": 1.868, "share_of_its_oxygens_on_Si": 0.41, "share_of_its_oxygens_on_Hf": 0.32}, "W": {"effective_coordination_number": 4.46, "oxygen_bond_angstrom": 1.809, "share_of_its_oxygens_on_Si": 0.11, "share_of_its_oxygens_on_Hf": 0.56}}, "Si_O_Si_bridges": 42, "oxygens_on_one_Si": 11, "O_O_bonds": 0}, "structure_from_the_learned_potentials": {"cell_angstrom": [10.5, 10.5, 30.0], "elements": "O O O O O O Si O O O O Si O Si O O O O O O Si Si O O O Si O O Si Si O O Si O O O Si Si O O O Si O Si O Si O O O O O Si Si Si O O Si Si O Si O Si O Si O O O Si O O O Si O O O Hf O O O Hf Hf Hf O O O Hf Hf O O O O O O O O O O O Hf O O Hf O Hf O Hf O O Hf Hf O O Hf O O Hf Hf Hf O O O O O Hf Hf Hf O O O O O O Hf O O O Hf Hf O O Hf Hf O O O Ti O O O O Ti Ti Ti O O O O W Ti W O O O Ti O O O O O O", "tags": "10001101011011010100010001101011110100110100101110011000110110110010001012112222121121221212222111111221211221212112211222212111121221121112221211111111111111111111111111", "positions_angstrom": [[0.287, 5.47, 14.361], [0.661, 9.747, 8.455], [6.392, 0.08, 6.19], [7.056, 6.276, 8.08], [8.09, 7.401, 13.182], [6.636, 4.354, 10.074], [3.548, 4.322, 8.702], [0.75, 7.935, 13.147], [1.014, 5.761, 5.832], [1.543, 9.461, 11.102], [6.564, 4.641, 12.822], [2.032, 4.522, 6.131], [6.808, 7.984, 10.788], [7.681, 9.02, 9.9], [0.21, 8.219, 6.337], [8.615, 2.082, 9.68], [8.786, 9.761, 7.18], [3.076, 5.3, 9.918], [6.623, 9.384, 8.605], [3.448, 2.837, 9.349], [7.683, 5.137, 9.011], [4.718, 8.362, 13.554], [4.848, 4.446, 7.733], [6.923, 8.059, 6.255], [3.56, 4.6, 5.479], [9.946, 6.792, 9.702], [4.703, 3.264, 11.723], [0.083, 6.417, 8.244], [1.524, 10.35, 9.725], [8.781, 2.547, 8.205], [8.026, 10.364, 10.801], [0.703, 3.858, 10.569], [1.734, 9.158, 12.702], [3.272, 8.668, 12.991], [0.452, 0.403, 6.077], [1.878, 2.292, 12.256], [10.4, 6.648, 6.634], [6.131, 1.59, 6.758], [0.726, 6.478, 10.678], [9.757, 7.623, 15.385], [1.228, 3.154, 5.682], [0.544, 7.057, 14.48], [7.602, 1.926, 7.317], [0.953, 1.858, 6.643], [9.141, 8.255, 9.639], [5.069, 4.354, 6.126], [8.751, 5.768, 10.05], [5.287, 6.846, 13.013], [9.726, 1.838, 11.922], [2.431, 1.623, 7.253], [10.278, 2.245, 7.697], [0.646, 2.353, 11.228], [8.36, 1.44, 11.111], [3.51, 1.493, 8.445], [5.62, 2.829, 5.806], [5.017, 1.381, 7.911], [5.55, 5.377, 13.855], [6.278, 3.649, 11.536], [8.871, 6.285, 6.147], [1.7, 5.155, 10.863], [0.857, 1.273, 10.042], [7.275, 6.494, 6.488], [4.226, 4.504, 14.183], [6.884, 7.911, 12.406], [2.263, 4.556, 7.743], [8.531, 4.134, 8.073], [7.12, 2.264, 11.746], [10.399, 9.663, 7.01], [6.222, 5.468, 5.734], [3.064, 0.186, 9.254], [1.474, 10.418, 13.695], [7.186, 9.444, 7.069], [1.912, 3.412, 15.804], [4.011, 10.306, 24.508], [4.039, 9.47, 20.514], [9.315, 8.153, 20.478], [9.247, 2.66, 22.507], [7.507, 7.866, 24.463], [7.513, 10.309, 24.511], [5.758, 3.907, 24.091], [5.854, 2.812, 20.469], [7.51, 1.249, 22.986], [7.514, 1.431, 20.779], [5.71, 9.683, 18.619], [4.008, 2.613, 24.458], [0.527, 0.199, 18.294], [4.013, 6.494, 22.985], [9.26, 0.13, 22.697], [4.023, 7.252, 17.21], [4.008, 5.057, 24.516], [1.824, 7.264, 15.466], [2.253, 2.653, 22.506], [0.513, 5.053, 24.521], [9.255, 7.907, 22.505], [5.762, 0.13, 22.694], [7.567, 6.768, 20.825], [5.916, 9.183, 12.854], [7.179, 4.117, 17.633], [2.06, 2.704, 20.444], [9.253, 4.537, 19.15], [0.846, 0.835, 16.443], [5.763, 9.158, 24.083], [5.756, 2.657, 22.503], [0.641, 5.411, 19.227], [7.508, 5.058, 24.52], [9.324, 2.847, 20.413], [2.108, 6.926, 18.775], [0.503, 2.611, 24.461], [9.257, 3.908, 24.095], [5.714, 8.274, 20.182], [5.762, 5.378, 22.701], [6.001, 6.835, 18.616], [7.51, 6.497, 22.991], [4.035, 6.906, 20.61], [0.411, 9.291, 20.031], [2.264, 9.155, 24.084], [0.514, 6.491, 22.988], [7.456, 0.406, 18.915], [0.461, 1.524, 20.964], [2.269, 7.902, 22.499], [7.503, 2.615, 24.464], [4.017, 7.864, 24.456], [9.261, 5.381, 22.708], [2.353, 8.314, 20.264], [4.01, 1.244, 22.983], [3.963, 5.706, 18.679], [0.421, 6.772, 20.82], [0.549, 8.724, 17.283], [2.584, 9.508, 18.479], [0.518, 7.862, 24.455], [0.506, 3.995, 20.717], [2.262, 5.375, 22.698], [9.261, 9.16, 24.088], [9.403, 1.453, 18.902], [9.227, 7.072, 18.614], [0.511, 10.302, 24.514], [7.379, 5.348, 19.357], [4.025, 0.543, 18.776], [2.487, 4.397, 19.328], [2.258, 0.127, 22.695], [0.509, 1.243, 22.988], [2.259, 3.907, 24.091], [6.02, 2.964, 15.37], [5.763, 7.906, 22.499], [3.39, 2.004, 14.351], [5.737, 7.291, 16.402], [6.104, 5.898, 15.316], [4.19, 4.495, 17.117], [9.089, 3.356, 15.604], [7.55, 1.272, 16.939], [3.84, 3.144, 15.969], [3.275, 3.343, 12.856], [0.35, 4.268, 15.741], [7.492, 7.96, 16.657], [5.029, 8.354, 15.141], [7.644, 9.275, 20.233], [0.376, 5.243, 17.204], [9.255, 8.113, 17.072], [2.45, 8.269, 16.843], [7.479, 2.934, 16.341], [8.943, 9.752, 17.824], [5.383, 4.568, 19.689], [3.84, 1.615, 16.99], [2.19, 0.717, 15.191], [2.055, 1.411, 18.935], [3.988, 1.796, 20.698], [2.351, 4.894, 12.323], [5.829, 1.682, 18.849], [2.938, 9.705, 15.874], [7.539, 3.93, 20.782]]}, "structure_after_r2SCAN": {"cell_angstrom": [10.5, 10.5, 30.0], "elements": "O O O O O O Si O O O O Si O Si O O O O O O Si Si O O O Si O O Si Si O O Si O O O Si Si O O O Si O Si O Si O O O O O Si Si Si O O Si Si O Si O Si O Si O O O Si O O O Si O O O Hf O O O Hf Hf Hf O O O Hf Hf O O O O O O O O O O O Hf O O Hf O Hf O Hf O O Hf Hf O O Hf O O Hf Hf Hf O O O O O Hf Hf Hf O O O O O O Hf O O O Hf Hf O O Hf Hf O O O Ti O O O O Ti Ti Ti O O O O W Ti W O O O Ti O O O O O O", "tags": "10001101011011010100010001101011110100110100101110011000110110110010001012112222121121221212222111111221211221212112211222212111121221121112221211111111111111111111111111", "positions_angstrom": [[0.299, 5.647, 14.254], [0.661, 9.747, 8.455], [6.392, 0.08, 6.19], [7.056, 6.276, 8.08], [8.065, 7.522, 13.217], [6.639, 4.362, 10.058], [3.548, 4.322, 8.702], [0.736, 8.078, 13.072], [1.014, 5.761, 5.832], [1.511, 9.526, 11.055], [6.58, 4.754, 12.769], [2.032, 4.522, 6.131], [6.839, 7.991, 10.764], [7.694, 9.051, 9.887], [0.21, 8.219, 6.337], [8.607, 2.085, 9.679], [8.786, 9.761, 7.18], [3.082, 5.324, 9.903], [6.623, 9.384, 8.605], [3.448, 2.837, 9.349], [7.683, 5.137, 9.011], [4.726, 8.512, 13.44], [4.848, 4.446, 7.733], [6.923, 8.059, 6.255], [3.56, 4.6, 5.479], [9.934, 6.815, 9.686], [4.728, 3.331, 11.694], [0.083, 6.417, 8.244], [1.514, 10.397, 9.685], [8.781, 2.547, 8.205], [8.035, 10.385, 10.816], [0.698, 3.912, 10.53], [1.731, 9.282, 12.639], [3.272, 8.798, 12.904], [0.452, 0.403, 6.077], [1.9, 2.363, 12.203], [10.4, 6.648, 6.634], [6.131, 1.59, 6.758], [0.724, 6.532, 10.66], [9.758, 7.791, 15.302], [1.228, 3.154, 5.682], [0.546, 7.227, 14.413], [7.602, 1.926, 7.317], [0.953, 1.858, 6.643], [9.145, 8.281, 9.615], [5.069, 4.354, 6.126], [8.748, 5.786, 10.047], [5.298, 6.983, 12.927], [9.756, 1.883, 11.898], [2.431, 1.623, 7.253], [10.278, 2.245, 7.697], [0.66, 2.407, 11.18], [8.373, 1.468, 11.118], [3.51, 1.493, 8.445], [5.62, 2.829, 5.806], [5.017, 1.381, 7.911], [5.568, 5.524, 13.776], [6.307, 3.698, 11.529], [8.871, 6.285, 6.147], [1.69, 5.21, 10.819], [0.869, 1.333, 9.993], [7.275, 6.494, 6.488], [4.224, 4.681, 14.098], [6.892, 8.002, 12.374], [2.263, 4.556, 7.743], [8.531, 4.134, 8.073], [7.152, 2.319, 11.771], [10.399, 9.663, 7.01], [6.222, 5.468, 5.734], [3.064, 0.186, 9.254], [1.482, 10.557, 13.61], [7.186, 9.444, 7.069], [1.962, 3.636, 15.613], [4.005, 10.656, 24.354], [4.035, 9.764, 20.379], [9.318, 8.466, 20.322], [9.242, 3.01, 22.353], [7.501, 8.216, 24.309], [7.507, 10.659, 24.357], [5.752, 4.257, 23.937], [5.847, 3.116, 20.311], [7.504, 1.599, 22.832], [7.51, 1.749, 20.632], [5.708, 9.967, 18.483], [4.003, 2.963, 24.304], [0.532, 0.486, 18.14], [4.008, 6.844, 22.831], [9.254, 0.48, 22.543], [4.026, 7.505, 17.099], [4.002, 5.407, 24.362], [1.826, 7.471, 15.385], [2.248, 3.003, 22.352], [0.508, 5.403, 24.367], [9.249, 8.257, 22.351], [5.756, 0.48, 22.54], [7.561, 7.085, 20.679], [5.935, 9.312, 12.746], [7.172, 4.36, 17.524], [2.056, 3.01, 20.286], [9.242, 4.848, 19.006], [0.866, 1.11, 16.304], [5.757, 9.509, 23.929], [5.75, 3.007, 22.349], [0.628, 5.713, 19.077], [7.502, 5.408, 24.366], [9.313, 3.159, 20.253], [2.086, 7.226, 18.614], [0.498, 2.961, 24.307], [9.251, 4.258, 23.941], [5.717, 8.574, 20.027], [5.756, 5.728, 22.547], [6.006, 7.121, 18.471], [7.504, 6.847, 22.837], [4.023, 7.209, 20.463], [0.406, 9.604, 19.896], [2.258, 9.506, 23.93], [0.508, 6.841, 22.834], [7.453, 0.707, 18.769], [0.455, 1.847, 20.818], [2.264, 8.252, 22.345], [7.497, 2.965, 24.31], [4.011, 8.214, 24.302], [9.256, 5.731, 22.555], [2.345, 8.613, 20.111], [4.004, 1.594, 22.829], [3.955, 5.974, 18.54], [0.427, 7.092, 20.681], [0.54, 9.009, 17.152], [2.572, 9.792, 18.353], [0.513, 8.212, 24.301], [0.495, 4.305, 20.559], [2.256, 5.725, 22.544], [9.255, 9.51, 23.935], [9.399, 1.754, 18.758], [9.259, 7.362, 18.47], [0.506, 10.652, 24.36], [7.374, 5.645, 19.215], [4.022, 0.83, 18.638], [2.478, 4.708, 19.202], [2.252, 0.477, 22.541], [0.503, 1.593, 22.834], [2.254, 4.257, 23.937], [6.027, 3.22, 15.226], [5.757, 8.256, 22.345], [3.452, 2.148, 14.269], [5.751, 7.5, 16.284], [6.122, 6.08, 15.229], [4.19, 4.73, 17.009], [9.086, 3.588, 15.462], [7.534, 1.541, 16.811], [3.864, 3.382, 15.841], [3.277, 3.453, 12.783], [0.366, 4.44, 15.607], [7.476, 8.235, 16.549], [5.029, 8.542, 15.025], [7.652, 9.584, 20.081], [0.419, 5.411, 17.069], [9.243, 8.408, 16.931], [2.448, 8.506, 16.745], [7.477, 3.2, 16.211], [8.947, 10.061, 17.665], [5.377, 4.878, 19.562], [3.856, 1.857, 16.872], [2.214, 0.912, 15.06], [2.051, 1.702, 18.796], [3.983, 2.11, 20.565], [2.324, 4.978, 12.292], [5.819, 1.965, 18.712], [2.979, 9.936, 15.783], [7.53, 4.237, 20.634]]}, "run_times": ["melt and quench of 2 cells with the learned potential PET-MAD, 64 runs (170 atoms): 3,708 to 6,446 s each on 4 vCPUs (AMD EPYC).", "r²SCAN relaxation, 128 runs (170 atoms): 111 to 1,023 s each on 16 vCPUs (AMD EPYC, Intel Xeon).", "HSE06 single point, 4 runs (170 atoms): 633 to 946 s each on 16 vCPUs (AMD EPYC, Intel Xeon)."]}